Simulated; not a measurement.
{"formula": "K3Cu3P2", "space_group": "R-3m", "property": "Seebeck coefficient against doping and temperature", "of": {"carriers": "holes"}, "method": {"name": "Boltzmann equation at a constant relaxation time, on HSE06's bands with spin–orbit coupling", "program": "The DFT code and BoltzTraP2 26.3.1", "known_error": "In our only tests with gaps over 1 eV in r²SCAN, on three oxides and TiCoSb, whose gaps reach 2.2 eV, it fell short of all 14 measured coefficients, typically by a third. Our tests had bands that were fitted to HSE06's levels at fewer k-points."}, "notes": ["Each mass is that of one parabolic band with as many holes and the same conductivity or Seebeck coefficient.", "The values without an axis are for grains of all orientations side by side.", "While one sign of carrier conducts, the coefficient depends on how the relaxation time changes with energy, and not on its length. The second set of values has scattering in proportion to the density of states, which in doped crystals missed measurements by more, nearly always falling short, and sometimes had the wrong sign.", "Doping only moves the Fermi level in the static crystal's bands, which is crude at 10²¹ per cm³. Phonon drag and polarons are left out, and whether the crystal can be so doped or so heated isn't calculated.", "The remaining notes are on the crystal's structure and ground state.", "The gap in r²SCAN is typically 20 to 30% too narrow, by our tests."], "caution": "Some of these results are doubtful; see the notes after them.", "values": {"net_doping_per_cm3": [1e+18, 1e+19, 1e+20, 1e+21], "seebeck_coefficient_microvolt_per_K": {"300 K": [661, 463, 270, 108], "600 K": [752, 554, 357, 169], "900 K": [796, 597, 399, 205]}, "seebeck_coefficient_with_scattering_by_density_of_states_microvolt_per_K": {"300 K": [590, 393, 200, 53], "600 K": [688, 489, 293, 113], "900 K": [743, 544, 347, 157]}, "seebeck_coefficient_by_axis_microvolt_per_K": {"a": {"300 K": [671, 473, 280, 114], "600 K": [760, 562, 364, 174], "900 K": [803, 605, 407, 212]}, "c": {"300 K": [652, 455, 262, 102], "600 K": [746, 547, 350, 163], "900 K": [788, 590, 392, 197]}}, "conductivity_over_relaxation_time_1e18_per_ohm_m_s": {"300 K": [0.025, 0.25, 2.4, 20], "600 K": [0.018, 0.18, 1.8, 16], "900 K": [0.014, 0.14, 1.4, 13]}, "conductivity_over_relaxation_time_by_axis_1e18_per_ohm_m_s": {"a": {"300 K": [0.017, 0.17, 1.7, 15], "600 K": [0.013, 0.13, 1.3, 12], "900 K": [0.011, 0.11, 1.0, 9.7]}, "c": {"300 K": [0.041, 0.41, 4.0, 31], "600 K": [0.028, 0.28, 2.8, 24], "900 K": [0.021, 0.21, 2.1, 19]}}, "fermi_level_below_the_valence_band_top_eV": {"300 K": [-0.13, -0.07, -0.01, 0.08], "600 K": [-0.33, -0.21, -0.09, 0.04], "900 K": [-0.56, -0.38, -0.2, -0.01]}, "conductivity_mass_in_electron_masses": {"300 K": [1.1, 1.1, 1.2, 1.4], "600 K": [1.5, 1.5, 1.6, 1.8], "900 K": [2.0, 2.0, 2.0, 2.2]}, "seebeck_mass_in_electron_masses": {"300 K": [3.7, 3.7, 3.7, 3.9], "600 K": [3.7, 3.7, 3.7, 3.6], "900 K": [3.5, 3.5, 3.5, 3.3]}, "highest_power_factor_over_relaxation_time_1e10_W_per_m_K2_s": {"300 K": 26, "600 K": 46, "900 K": 53}, "doping_at_that_power_factor_per_cm3": {"300 K": 6e+20, "600 K": 9e+20, "900 K": 1e+21}, "seebeck_coefficient_at_that_power_factor_microvolt_per_K": {"300 K": 144, "600 K": 175, "900 K": 205}, "gap_of_these_bands_eV": 2.08}, "structure": {"cell": {"a": 5.674, "c": 19.913}, "sites": [["K", "3a", 0, 0, 0], ["K", "6c", 0, 0, 0.4084], ["Cu", "9d", 0.5, 0, 0.5], ["P", "6c", 0, 0, 0.243]], "relaxed_in": "r²SCAN", "starting_structure": "a measured one from the Crystallography Open Database"}, "ground_state": {"method": "r²SCAN", "program": "dft", "energy_above_hull_meV_per_atom": 0, "magnetic_order": "none"}, "notes_on_the_results": {"notes": ["HSE06's levels were calculated at every k-point. A rough fit to them, from r²SCAN's bands, served only to choose the first of those k-points.", "The bands have a gap of 2.08 eV, against a gap of 1.44 eV in r²SCAN with spin–orbit coupling.", "Within 0.3 eV of their top, the valence bands have maxima at the zone-boundary point k = (0, 0.5, 1) (3 valleys), at the zone-boundary point k = (0, 0, 1.5) (one valley, shared by 2 bands, 0.04 eV lower) and at a point near k = (0.23, 0.23, 1.5) (6 valleys, 0.23 eV lower). Here k is in the reciprocal axes of the conventional cell. Valleys with a barrier of under 15 meV between them count as one. Where two bands cross, the interpolation can make the crossing look like a valley.", "The sums count the calculated bands' states within 1.2 eV of the band edges, with BoltzTraP2's limit on the Fermi function's argument (fd._FD_XMAX) set to 60. For the second set, our script finds the mean squared velocity at each energy in bins of 0.005 meV, on up to eight randomly shifted k-meshes.", "BoltzTraP2 interpolated the bands from 220 k-points that symmetry leaves distinct, and misses further points near the edges by about 1 meV. As a check, the sums were repeated with those further points in the interpolation, with other random shifts. That changes the given tables of Seebeck coefficients and conductivities by 1% or less, with a coefficient's size taken as at least 86 μV/K and at most 500.", "The highest power factor is sought among the dopings of 10¹⁷ to 10²¹ per cm³ that give the coefficient the carriers' own sign, and leave the Fermi level within 0.5 eV of the gap. At 900 K it is still rising at one of those limits."]}, "run_times": {"this_property": ["r²SCAN+SOC single point with band energies, 5 runs (8 atoms, 4×4×4 k-mesh): from 10 s (bands at 32 k-points) to 33 s (bands at 102 k-points) on 16 vCPUs (Intel Xeon), summing to 93 s.", "r²SCAN+SOC single point with band energies (8 atoms, 4×4×4 k-mesh, bands at 5 k-points): 21 s on 4 vCPUs (Intel Xeon).", "Gaussian-process model of a hybrid's correction to the bands, 4 runs: 1 to 2 s each on 4 vCPUs (AMD EPYC), summing to 6 s.", "HSE06+SOC single point with band energies, 3 runs (8 atoms, 25 k-points, light settings): from 84 s to 2.9 min (both of those: bands at 15 k-points) on 16 vCPUs (Intel Xeon), summing to 6.5 min.", "HSE06+SOC single point with band energies, 2 runs (8 atoms, 25 k-points, bands at 143 k-points, light settings): 7.0 to 11 min each on 16 vCPUs (Intel Xeon).", "BoltzTraP2, band interpolation and Boltzmann transport, 2 runs (8 atoms, 8 bands): 15 s (220 irreducible k-points) and 19 s (252 irreducible k-points) on 4 vCPUs (AMD EPYC).", "BoltzTraP2, band interpolation and search for valleys (8 atoms, 8 bands, 220 irreducible k-points): 4 s on 4 vCPUs (AMD EPYC).", "Together these used 7.0 vCPU-hours."]}}